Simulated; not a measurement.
{"formula": "TiMn2Ga4", "space_group": "I4/mmm", "property": "magnetocrystalline anisotropy and orbital moments", "method": {"name": "r²SCAN with spin–orbit coupling, in the projected form, by second variation, summed by tetrahedra", "program": "dft", "known_error": "On 20 ferromagnetic metals in our tests, given their measured structures and orders, it had the measured easy direction for 16 and the anisotropy constant within a factor of two for 10, but another order can reverse its sign. r²SCAN has no unique form for spins that can tilt. On 60 random magnets with small cells, in the DFT code but with smearing, older PAW data and coarser k-meshes, the spin–orbit part in its multicollinear form, which we trust less, differed from the projected form's by a median of 21%, and had the other sign for 6. In the projected form, second variation came within 10% of self-consistent runs for 56 of the 58 of those that had both."}, "notes": ["The anisotropy is for 0 K, and includes the dipolar energy. We haven't tested the orbital moments against measurements.", "The remaining notes are on the crystal's structure and ground state.", "r²SCAN can give a metal moments that are too large, or that the real one lacks, and can choose the wrong order."], "structure": {"cell": {"a": 6.323, "c": 5.147}, "sites": [["Ti", "2a", 0, 0, 0], ["Mn", "4d", 0, 0.5, 0.25], ["Ga", "8h", 0.2993, 0.2993, 0]], "relaxed_in": "r²SCAN", "starting_structure": "a calculated one from the Alexandria database"}, "values": {"anisotropy_constant_MJ_per_m3": -0.74, "anisotropy_energy_meV_per_magnetic_atom": -0.24, "easy_plane_at_right_angles_to": "c", "direction_is_clear_of_the_k_point_error": true, "field_that_turns_it_out_of_the_plane_T": 3.3, "spin_magnetisation_T": 0.56, "orbital_moments_μB": {"spins along c": {"Ti": -0.02, "Mn": 0.015}, "spins along a": {"Ti": -0.019, "Mn": 0.017}}}, "ground_state": {"method": "r²SCAN", "program": "dft", "energy_above_hull_meV_per_atom": 74, "magnetic_order": "ferrimagnetic"}, "notes_on_the_results": {"notes": ["Spin–orbit coupling is added to the collinear state by second variation. In r²SCAN the spin moments within atomic spheres are Ti −0.57, Mn 3.06, Ga −0.06 μB. The magnetic atoms are taken to be those of Mn.", "The spins lie in the plane at right angles to c. Along c they cost 0.238 meV per magnetic atom more, so K = −0.74 MJ/m³, to within about 0.01 from the k-points and how they are summed.", "In meV per magnetic atom, the energy along a less that along c is made of −0.317 from spin–orbit coupling in second variation with smearing, −0.003 from removing the smearing and +0.082 from the dipolar fields between the atoms (without a sample's shape). Half the change in each element's spin–orbit energy is Ti +0.007, Mn −0.242, Ga −0.078. That splits what two elements cause together equally between them, and would add up to the first part if second order were exact.", "Orbital moments are means over a site's atoms, projected on orthogonalised (Löwdin) atomic orbitals, in second variation, and positive where parallel to the atom's spin.", "As a magnet it has no easy axis, and so no magnetic hardness.", "The dipolar part is summed over the spin density of the run without spin–orbit coupling. It leaves out each atom's field on itself, taking an atom to be all the points that lie nearest to it. With touching spheres as the atoms, it would be +0.079 meV per magnetic atom, in place of +0.082.", "In its projected form, r²SCAN sees the spin density only along the direction that is being tested, so a tilt of the spins away from that direction has no exchange field.", "The finest k-mesh has 2,744 points. The directions' energies are summed on it by tetrahedra, which have no smearing but converge more slowly with the k-mesh. The density, the spin and orbital moments and the elements' shares have a Gaussian smearing of 0.1 eV. The PAW data and the cutoff, of 528 eV, are the defaults of the DFT code."]}, "run_times": {"this_property": ["r²SCAN single point (7 atoms, 7×7×7 k-mesh, spin-polarised): 32 s on 4 vCPUs (Intel Xeon).", "NumPy and SciPy, dipolar sum over the spin density: 6 s on 4 vCPUs (Intel Xeon).", "r²SCAN single point with force-theorem magnetic anisotropy, continued from the converged state (7 atoms, 7×7×7 k-mesh, 14×14×14 k-mesh for the non-self-consistent bands, spin-polarised): 4.2 min on 4 vCPUs (Intel Xeon).", "Together these used 19 vCPU-minutes."]}}